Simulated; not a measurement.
{"formula": "Sc3PdSn3", "space_group": "C2/m", "property": "Mössbauer parameters", "of": {"nucleus": "119Sn"}, "method": {"name": "r²SCAN", "program": "dft", "known_error": "In our tests its isomer shifts missed 27 measured ones by 0.12 mm/s on average, and its splittings were typically a quarter off, and too large for tin(II)."}, "notes": ["The parameters are for atoms at rest. Velocities are for the γ ray of 23.87 keV. The splitting has the sign of eQVzz, for the excited level's tabulated quadrupole moment Q of −132 mb (Stone, IAEA, INDC(NDS)-0833, 2021). A site's number counts its element's sites in the structure's order.", "The isomer shift is against CaSnO₃ or SnO₂, from the density at the nucleus by a straight line that is fitted to the measured shifts of 27 sites. How well it ranks similar crystals hasn't been tested.", "Spin–orbit coupling is left out, which can move the gradients at and beside Sn. In our tests it moved some heavy elements' by next to nothing, and Bi's in Bi₂Se₃ by over half."], "structure": {"cell": {"a": 10.714, "b": 4.321, "c": 14.16, "beta": 108.07}, "sites": [["Sc", "4i", 0.0301, 0, 0.3821], ["Sc", "4i", 0.0944, 0, 0.9226], ["Sc", "4i", 0.2236, 0, 0.2298], ["Pd", "4i", 0.2733, 0, 0.6155], ["Sn", "4i", 0.3617, 0, 0.4508], ["Sn", "4i", 0.3655, 0, 0.9239], ["Sn", "4i", 0.4956, 0, 0.7682]], "relaxed_in": "r²SCAN", "starting_structure": "a guess, made by putting other elements into a known structure and scaling its cell"}, "values": {"sites": {"Sn1": {"isomer_shift_mm_per_s": 1.69, "quadrupole_splitting_mm_per_s": -1.15, "Vzz_1e21_V_per_m2": 13.1, "asymmetry": 0.62, "Vzz_axis": "at 66° to its shortest bond (to Pd)"}, "Sn2": {"isomer_shift_mm_per_s": 1.9, "quadrupole_splitting_mm_per_s": 0.9, "Vzz_1e21_V_per_m2": -10.2, "asymmetry": 0.65, "Vzz_axis": "along b"}, "Sn3": {"isomer_shift_mm_per_s": 1.81, "quadrupole_splitting_mm_per_s": -1.14, "Vzz_1e21_V_per_m2": 13.6, "asymmetry": 0.28, "Vzz_axis": "towards a neighbouring Sn"}}, "mean_isomer_shift_mm_per_s": 1.8}, "ground_state": {"method": "r²SCAN", "program": "dft", "energy_above_hull_meV_per_atom": 48, "magnetic_order": "none"}, "notes_on_the_results": {"notes": ["By Löwdin's projections, Sn1's valence shell holds 1.39 s and 3.16 p electrons, of which the p orbital along the axis of Vzz holds 0.93 electrons, and the two across it 1.12 each on average; Sn2's valence shell holds 1.43 s and 3.23 p electrons, of which the p orbital along the axis of Vzz holds 1.19 electrons, and the two across it 1.02 each on average; Sn3's valence shell holds 1.42 s and 3.27 p electrons, of which the p orbital along the axis of Vzz holds 0.94 electrons, and the two across it 1.17 each on average. These counts move charge from anions to cations, so they compare only between sites with like neighbours, and to about 0.03 electron. In our tests such counts followed large changes of a gradient, but not always those of about 10%. In a few test crystals an s electron was worth about +3.6 mm/s of shift, and a p electron −0.4."]}, "run_times": {"this_property": ["r²SCAN single point with electric field gradients, 2 runs (14 atoms): 15 s (288 k-points) and 42 s (735 k-points) on 16 vCPUs.", "r²SCAN single point (14 atoms, 288 k-points): 24 s on 16 vCPUs (AMD EPYC).", "Together these used 22 vCPU-minutes."]}}